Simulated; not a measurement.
{"formula": "GdRh2", "space_group": "Fd-3m", "property": "relaxed structure and ground state", "method": {"name": "r²SCAN", "program": "ABINIT 10.8.3", "in_general": "The crystal is relaxed with density functional theory in ABINIT, a plane-wave PAW code, using r²SCAN, a meta-GGA functional, with spin. DFT starts from a learned potential's guess (PET-MAD or PET-OMat) where that lies near the starting structure, and from the starting structure too where the guess goes far. A few collinear magnetic orders are tried wherever a moment survives, and the relaxation keeps the starting symmetry unless such an order lowers it. All this is at 0 K, for perfectly ordered crystals, without zero-point energy, spin–orbit coupling, a Hubbard U or long-range dispersion forces. ABINIT's PAW files are the JTH set, which was made with PBE."}, "values": {"volume_Å3_per_atom": 17.83, "density_g_per_cm3": 11.27, "formation_energy_eV_per_atom": -0.723, "band_gap_eV": 0.0, "magnetic_order": "ferromagnetic", "net_spin_moment_μB_per_formula_unit": 7.0, "largest_atomic_spin_moment_μB": 7.13}, "structure": {"origin_choice": 2, "cell": {"a": 7.536}, "sites": [["Gd", "8a", 0.125, 0.125, 0.125], ["Rh", "16d", 0.5, 0.5, 0.5]], "relaxed_in": "r²SCAN", "starting_structure": "a calculated one from the Materials Project", "before_relaxation": {"space_group": "Fd-3m", "origin_choice": 2, "cell": {"a": 7.531}, "sites": [["Gd", "8a", 0.125, 0.125, 0.125], ["Rh", "16d", 0.5, 0.5, 0.5]]}}, "notes_on_the_results": {"notes": ["Relaxed GdRh₂: space group Fd-3m, 6 atoms in the primitive cell, 17.83 Å³ per atom, 11.27 g/cm³", "Neighbours: Gd has 12 Rh at 3.12 Å and 4 Gd at 3.26 Å. Rh has 6 Rh at 2.66 Å and 6 Gd at 3.12 Å [icosahedron].", "Formation energy: −0.723 eV per atom, from ferromagnetic hcp Gd (space group P6_3/mmc) and fcc Rh (space group Fm-3m).", "Magnetism: ferromagnetic, with a net moment of 7.00 μB per formula unit (μ₀M = 1.524 T). The moments within atomic spheres, whose radii are about 0.4 of each atom's shortest bond and so grow with it, are Gd 7.13, Rh −0.16 μB.", "This is the lowest state found from six collinear starts. On the structure relaxed from parallel spins, rougher runs with fewer k-points give the states these energies in meV per Gd, by the share of Gd–Gd pairs that are opposed: parallel, 0; 1/4 at 3.26 Å and 7/12 at 6.25 Å, +18.5; 3/4 at 3.26 Å and 1/4 at 6.25 Å, +19.0; 1/4 at 3.26 Å and 3/4 at 6.25 Å, +19.9; all at 3.26 Å and all at 6.25 Å, +27. With the full k-points, and relaxed only where that promised a gain, the best other state lies 16.8 meV per Gd higher. The list leaves out further states, from +21 up.", "Band gap (r²SCAN): none, so it is a metal. The density of states at the Fermi level, averaged over about 0.1 eV, is 0.47 per eV per atom. Its spin polarisation is 3%, in favour of the majority spin."]}, "run_times": {"this_calculation": ["ABINIT, r²SCAN single point, 11 runs (spin-polarised): from 2.5 min (6 atoms, 4×4×4 k-mesh, light settings) to 2.7 h (24 atoms, 108 k-points, light settings) on 16 vCPUs, summing to 8.6 h.", "The learned potential PET-OMat, finite-difference Hessian to precondition DFT's relaxation (6 atoms): 14 s on 4 vCPUs (AMD EPYC).", "ABINIT, r²SCAN relaxation (6 atoms, 6×6×6 k-mesh, spin-polarised, 1 step): 4.0 min on 16 vCPUs (AMD EPYC).", "ABINIT, r²SCAN single point with band energies (6 atoms, 8×8×8 k-mesh, bands at 45 k-points, spin-polarised): 6.3 min on 16 vCPUs (AMD EPYC).", "Together these used 140 vCPU-hours."]}}